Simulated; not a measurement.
{"formula": "LiTl2MnF6", "space_group": "I4/mmm", "property": "orbital make-up of the electronic states", "method": {"name": "r²SCAN+U (U = 1.7 eV on Mn), with Löwdin's projections of the states", "program": "our DFT code", "known_error": "In our tests on eleven compounds of Cr to Ni, VASP's U, which acts on other orbitals than our DFT code's, gave the d states 1 to 9 points more of the valence edge, in one made the lowest empty state another band's, and moved the d states' centre up by up to 0.4 eV and the anion's p down by up to 0.6 in the five where those were compared, while another choice of orbitals often changes a share by 10 to 60% of itself."}, "notes": ["Our DFT code projects the states on free atoms' orbitals, made orthogonal by Löwdin's method, and our own script averages over energy, so counts and shares are approximate.", "A shell's centre is the mean energy of the middle 80% of its filled states, over all its element's atoms, and its marks are the means around their 10% and 90% points. Its count includes its share of the bonds, so a formally empty shell has one too.", "What a shell has below the lowest energy that is counted, as in the 2s bands of N, O and F, is left out, so its count can be short.", "Energies are from the valence-band top, and states are counted down to −12 eV, or −17 for Tl 6s. A shell may have gaps between its marks, so its centre is a mean and needn't be a level. Weight in a distant band can pull a mark far out, and the centre too.", "The U lowers the filled states of the shell that it acts on and raises the empty ones, so these figures depend on its size.", "The shares of the highest filled and the lowest empty state are means over any states that are degenerate with them. Those within 0.3 eV can differ, since a flatter band nearby can outweigh that state.", "The rest of the states lies in shells that aren't named, such as most elements' outer s, or in no orbital, as between the atoms. Most metals' empty p shells aren't projected on, so their neighbours' counts and shares take in part of that weight.", "These states are calculated without spin–orbit coupling, which would split Tl 6p.", "The remaining notes are on the crystal's structure and ground state.", "In our tests on five chlorides and bromides, the gap in r²SCAN with a U was up to 1.5 eV too narrow. We have tested no fluoride, whose gap may be several eV too narrow.", "r²SCAN+U can choose the wrong magnetic order, or give one to a crystal that really has none."], "caution": "The crystal's structure or ground state is in some doubt; see the notes after the results.", "values": {"filled_shells": {"Tl 6s": {"electrons_per_atom": 1.9, "centre_eV": -1.93, "lower_mark_eV": -5.1, "upper_mark_eV": -0.3}, "Tl 6p": {"electrons_per_atom": 0.5, "centre_eV": -3.56, "lower_mark_eV": -5.2, "upper_mark_eV": -1.6}, "Mn 3d": {"electrons_per_atom": 4.8, "centre_eV": -3.7, "lower_mark_eV": -5.8, "upper_mark_eV": -0.8}, "F 2p": {"electrons_per_atom": 5.6, "centre_eV": -3.39, "lower_mark_eV": -5.2, "upper_mark_eV": -1.8}}, "shares_within_0.3_eV_of_the_valence_band_top_percent": {"F 2p": 45, "Mn 3d": 29, "Tl 6s": 24, "the rest": 2}, "shares_within_0.3_eV_of_the_conduction_band_bottom_percent": {"Mn 3d": 64, "F 2p": 32, "the rest": 4}, "shares_of_the_highest_filled_state_percent": {"F 2p": 52, "Mn 3d": 46, "the rest": 2}, "shares_of_the_lowest_empty_state_percent": {"Mn 3d": 64, "F 2p": 28, "Tl 6p": 2, "the rest": 6}, "other_spins_edge_below_the_valence_band_top_eV": 0.15, "other_spins_edge_above_the_conduction_band_bottom_eV": 2.09, "top_and_bottom_have_opposite_spins": false}, "structure": {"cell": {"a": 5.847, "c": 8.262}, "sites": [["Li", "2a", 0, 0, 0], ["Tl", "4d", 0, 0.5, 0.25], ["Mn", "2b", 0, 0, 0.5], ["F", "4e", 0, 0, 0.2396], ["F", "8h", 0.2734, 0.2734, 0]], "relaxed_in": "r²SCAN+U (U = 1.7 eV on Mn)", "starting_structure": "a calculated one from the Open Quantum Materials Database"}, "ground_state": {"method": "r²SCAN+U", "program": "our DFT code", "energy_above_hull_meV_per_atom": 10, "magnetic_order": "ferromagnetic", "kind_of_order_is_decided_in_this_method": false}, "notes_on_the_results": {"notes": ["The remaining notes are on the crystal's structure and ground state.", "The magnetic order is undecided, since the lowest states are too close to rank with confidence.", "The gap depends on the order: in r²SCAN+U and on the same k-points, another state, with opposed spins and no net moment, has a gap that is 0.20 eV wider.", "The electrons with a U may settle in several states, and this is the lowest that a search found in this cell."]}, "run_times": {"this_property": ["Our DFT code, r²SCAN+U single point with density of states (10 atoms, 6×6×6 k-mesh, 14×14×14 k-mesh for the density of states, spin-polarised): 34 s on 16 vCPUs (Intel Xeon)."]}}